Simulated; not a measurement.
{"formula": "Zn2MoO4(TeO3)", "space_group": "P2_1", "property": "relaxed structure and ground state", "method": {"name": "AM05", "program": "VASP 6.6.1", "in_general": "The crystal is relaxed with density functional theory in VASP, a plane-wave PAW code, using AM05, a GGA functional, with spin. DFT starts from a learned potential's guess (PET-MAD or PET-OMat) where that lies near the starting structure, and from the starting structure too where the guess goes far. A few collinear magnetic orders are tried wherever a moment survives, and the relaxation keeps the starting symmetry unless such an order lowers it. All this is at 0 K, for perfectly ordered crystals, without zero-point energy, spin–orbit coupling, a Hubbard U or long-range dispersion forces. VASP gives the energies, forces and stresses, and our own optimiser moves the atoms and the cell, with the stress corrected for the finite cutoff."}, "structure": {"cell": {"a": 5.157, "b": 8.621, "c": 7.288, "beta": 100.89}, "sites": [["Zn", "2a", 0.0249, 0, 0.2577], ["Zn", "2a", 0.4412, 0.1698, 0.9784], ["Mo", "2a", 0.4126, 0.6684, 0.4815], ["Te", "2a", 0.0042, 0.8787, 0.8561], ["O", "2a", 0.1883, 0.3407, 0.95], ["O", "2a", 0.2078, 0.6935, 0.8732], ["O", "2a", 0.2002, 0.5277, 0.547], ["O", "2a", 0.2485, 0.8469, 0.4413], ["O", "2a", 0.2435, 0.9895, 0.0426], ["O", "2a", 0.2937, 0.188, 0.3429], ["O", "2a", 0.5095, 0.1053, 0.7327]], "relaxed_in": "AM05", "starting_structure": "a measured one from the Crystallography Open Database", "before_relaxation": {"space_group": "P2_1", "cell": {"a": 5.178, "b": 8.409, "c": 7.241, "beta": 99.35}, "sites": [["Zn", "2a", 0.022, 0, 0.2605], ["Zn", "2a", 0.4488, 0.1796, 0.9894], ["Mo", "2a", 0.4222, 0.6718, 0.4842], ["Te", "2a", 0.0161, 0.8909, 0.855], ["O", "2a", 0.1885, 0.3497, 0.9567], ["O", "2a", 0.2038, 0.6986, 0.8655], ["O", "2a", 0.2233, 0.5185, 0.551], ["O", "2a", 0.2439, 0.848, 0.4499], ["O", "2a", 0.2551, 0.9883, 0.0461], ["O", "2a", 0.2916, 0.1963, 0.3427], ["O", "2a", 0.4939, 0.1125, 0.7319]]}}, "values": {"volume_Å3_per_atom": 14.46, "density_g_per_cm3": 4.87, "band_gap_eV": 3.36, "least_direct_gap_eV": 3.36, "magnetic_order": "none"}, "measured": ["Measured at 293 K: a = 5.178 Å, b = 8.409 Å, c = 7.241 Å and β = 99.35° (Nguyen et al., Inorganic Chemistry, 2011; COD 4325287). The relaxed volume is 2.3% larger. In the measured cell, the relaxed fractional coordinates put every atom within 0.17 Å of its measured place."], "notes_on_the_results": {"notes": ["Relaxed Zn₂MoO₄(TeO₃): space group P2_1, 22 atoms in the primitive cell, 14.46 Å³ per atom, 4.87 g/cm³", "Neighbours: Zn1 has 6 O at 2.01 to 2.18 Å [ZnO₆ octahedron, angles 74 to 106°]. Zn2 has 4 O at 1.94 to 1.97 Å [ZnO₄ tetrahedron, angles 101 to 121°]. Mo has 4 O at 1.75 to 1.80 Å [MoO₄ tetrahedron]. Te has 3 O (2 at 1.90 and 1 at 1.91 Å) [TeO₃ trigonal pyramid]. O1, O2 and O5 have 1 Te at 1.90 to 1.91 Å and 2 Zn at 1.94 to 2.18 Å. O3, O4, O6 and O7 have 1 Mo at 1.75 to 1.80 Å and 1 Zn at 1.97 to 2.15 Å (Mo–O–Zn 123 to 149°). The shortest Zn–Mo distance is 3.47 Å and Zn–Zn 3.54 Å.", "Elemental O couldn't be calculated in AM05, so there is no formation energy.", "Magnetism: no moments survive from a start with parallel spins.", "Band gap (AM05): 3.36 eV, direct, at Γ."]}, "run_times": {"this_calculation": ["The learned potential PET-MAD, first guess at the structure, which DFT may not use (22 atoms): 12 s on 4 vCPUs (AMD EPYC).", "VASP, AM05 single point, 2 runs (22 atoms): 2.6 min (20 k-points, spin-polarised, light settings) and 4.9 min (60 k-points) on 32 vCPUs (AMD EPYC).", "The learned potential PET-OMat, finite-difference Hessian to precondition DFT's relaxation (22 atoms): 13 s on 4 vCPUs (AMD EPYC).", "VASP, AM05 relaxation (22 atoms, 20 k-points, 5 steps): 7.1 min on 32 vCPUs (AMD EPYC).", "VASP, AM05 single point with band energies (22 atoms, 36 k-points, bands at 84 k-points): 8.8 min on 32 vCPUs (AMD EPYC).", "Together these used 12 vCPU-hours."]}}